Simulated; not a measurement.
{"formula": "C13H14Cl2N2Zn", "space_group": "P2_1/m", "property": "surface energy and band edges", "of": {"face": "(0 0 1)", "termination": "Cl, with 2 H at 0.63 Å beneath it as cut"}, "method": {"name": "r²SCAN+rVV10 on a slab, with HSE06 for the band edges that are marked so", "program": "dft", "known_error": "In our tests on ten faces, ionisation energies were on average 0.4 eV off in HSE06 and 0.8 in r²SCAN, and up to 1.1 and 1.7 too low (MgO), and seven faces' affinities 0.3 and 0.4 eV off on average, and up to 0.9 and 1.2; the surface energy is untested."}, "notes": ["The band edges are the crystal's own, and leave out the face's states in the gap.", "Layers, chains or molecules can stay where the learned potential left them, with forces under the limit, so the outer atoms' moves are unsure.", "The cut breaks no bond between nearest neighbours.", "The slab is bare and stoichiometric. A learned potential (PET-OMat) chose its cut and starting positions, from which r²SCAN+rVV10 relaxed it, with its middle held. A reconstruction may have been missed.", "The remaining notes are on the crystal's structure and ground state.", "The gap in r²SCAN+rVV10 is typically 20 to 30% too narrow, by our tests."], "structure": {"cell": {"a": 5.029, "b": 12.761, "c": 10.31, "beta": 93.26}, "sites": [["N", "4f", 0.2572, 0.1177, 0.2383], ["H", "2e", 0.0278, 0.25, 0.8368], ["H", "2e", 0.8882, 0.25, 0.676], ["H", "4f", 0.032, 0.1454, 0.0681], ["H", "4f", 0.1807, 0.5794, 0.4489], ["H", "4f", 0.2697, 0.0058, 0.9055], ["H", "4f", 0.2883, 0.1546, 0.6037], ["H", "4f", 0.4174, 0.1485, 0.7672], ["H", "4f", 0.4604, 0.079, 0.41], ["Zn", "2e", 0.4751, 0.25, 0.2182], ["C", "2e", 0.0767, 0.25, 0.7347], ["C", "4f", 0.0583, 0.094, 0.1515], ["C", "4f", 0.0694, 0.0555, 0.7251], ["C", "4f", 0.1089, 0.5092, 0.8333], ["C", "4f", 0.1412, 0.5306, 0.3638], ["C", "4f", 0.2341, 0.151, 0.7051], ["C", "4f", 0.2969, 0.056, 0.343], ["Cl", "2e", 0.5574, 0.25, 0.007], ["Cl", "2e", 0.7689, 0.25, 0.3899]], "relaxed_in": "r²SCAN+rVV10", "starting_structure": "a measured one from the Crystallography Open Database", "slab": {"atoms": 192, "thickness_A": 30.9, "surface_cell": {"a": 5.03, "b": 12.76, "gamma": 90.0}}}, "values": {"surface_energy_J_per_m2": 0.13, "ionisation_energy_eV": 7.28, "electron_affinity_eV": 3.33, "ionisation_energy_hse06_eV": 7.76, "electron_affinity_hse06_eV": 2.95, "gap_at_face_eV": 3.61, "filled_surface_states_above_valence_top_eV": 0.35, "tensile_surface_stress_averaged_over_directions_N_per_m": 0.0, "outer_atoms_move_out_from_slab_middle_A": {"Cl": -0.04}}, "ground_state": {"method": "r²SCAN+rVV10", "program": "dft", "energy_above_hull_meV_per_atom": 150, "magnetic_order": "none"}, "notes_on_the_results": {"notes": ["Another cut of this face gives 0.14 J/m².", "The remaining notes are on the crystal's structure and ground state.", "Its volume ends 7% smaller than in the measured structure from which it began. The calculation leaves out thermal and zero-point expansion."]}, "run_times": {"this_property": ["The learned potential PET-OMat, first guess at the structure, which DFT may not use (64 atoms): 17 s on 4 vCPUs (Intel Xeon).", "The learned potential PET-OMat, screening and relaxations of candidate slabs, 5 runs: from 9 s (at most 128 atoms) to 33 min (at most 200 atoms, 8 faces) on 16 vCPUs (AMD EPYC), summing to 60 min.", "r²SCAN+rVV10 relaxation in a fixed cell, 9 runs (cell with vacuum): from 67 s (128 atoms, 8 k-points, 8 steps) to 3.7 min (320 atoms, 4 k-points, 10 steps) on 16 vCPUs (AMD EPYC), summing to 17 min.", "r²SCAN+rVV10 single point, 16 runs: from 10 s (64 atoms, 20 k-points) to 96 s (256 atoms, 4 k-points, cell with vacuum) on 16 vCPUs, summing to 9.5 min.", "r²SCAN+rVV10 single point with band energies, 6 runs: from 7 s (64 atoms, 8 k-points, bands at 1 k-point) to 2.6 min (320 atoms, 4 k-points, bands at 12 k-points, cell with vacuum) on 16 vCPUs (AMD EPYC), summing to 7.5 min.", "HSE06 single point with band energies (64 atoms, 8 k-points, bands at 3 k-points): 29 s on 32 vCPUs (Intel Xeon).", "HSE06 single point, 4 runs (cell with vacuum): from 48 s (128 atoms, 3 k-points) to 2.7 min (192 atoms, 2 k-points) on 16 vCPUs, summing to 6.7 min.", "Together these used 27 vCPU-hours.", "These runs were for 5 cuts of its faces together."]}}